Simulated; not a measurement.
{"material": "amorphous Si₄O₅N₂", "defect": "interstitial F", "method": "These results are calculated by density functional theory, in the hybrid HSE06 unless a key names another functional. The film is modelled by 6 periodic cells, with no surface, which were chosen from 32 for a low energy, a wide gap and few dangling bonds. First learned NEP potentials quenched them from the melt at about 4 K/ps and a chosen density, with springs against gas molecules, and the learned PET-MAD-S 1.6 annealed those. r²SCAN then aged each by keeping whichever of over 100 local disturbances lowered it, and r²SCAN+rVV10 relaxed it to zero stress. Plain r²SCAN then relaxed its atoms once more. Each site is a random hollow of a cell. The film only relaxes about the defect, and isn't melted or annealed with it, so an impurity that was there during growth may be bonded otherwise. The search can move the defect by a bond or more, and to another place at each charge. Our plane-wave PAW DFT code relaxed each charge at fixed volume and spin, first in r²SCAN (500 eV) from distorted starts and from the neighbouring charges' structures, and then in HSE06 (450 eV) from the best of those, at the k-point (¼, ¼, ¼), with Γ too for the band edges. Spin–orbit coupling and zero-point motion are left out. Charged cells have Kumagai and Oba's correction, and vertical levels that of Gake et al., both in our own code, with the film's dielectric constants from perturbation theory in r²SCAN, at Γ in one to three of its cells.", "known_error": "In our tests, mostly on vacancies, H and main-group guests in oxides and nitrides, a site's thermodynamic level in HSE06 moved by 0.05 eV in VASP at the same structures (root mean square), by 0.2 in a cell four times as large, and by 0.2 with 60% more starts, which moved a mean of six sites by 0.1. Most hardly moved, and a few by 1 eV or more. Those starts moved HSE06's vertical levels by 0.4 eV, and formation energies in both HSE06 and r²SCAN by 0.2, apart from two sites in Si₃N₄. Where we compared them, HSE06's gaps of such cells lay from about 1.5 eV under measured ones (SiO₂ and AlN) to about 1 over (Nb₂O₅), so whether a level near an edge is in a real film's gap isn't settled.", "check_against_measurements": "We found no measured level of an identified defect in an amorphous nitride. In HSE06, eleven vertical levels in amorphous oxides were 0.9 eV from measured absorption, photoemission and detrapping energies (root mean square), which misses our bar of 0.6, though an absorption also has the attraction that these leave out. The error in a change was 1.2 eV, against 2.1 for predicting none. HSE06's thermodynamic levels in two silicate glasses failed against redox potentials in melts: under 80% of pairs were in order, and changes were worse than predicting none. A melt compensates each charge and these cells don't, and the errors follow the defect's charge, by about 1 eV for each unit.", "warnings": ["Some of these results are doubtful; see the notes after them."], "definitions": "A level is the Fermi level at which two relaxed charges are equal in energy, whatever barrier lies between them. A vertical level keeps the atoms of its first charge, and has no attraction between electron and hole. Each method's edges are its own highest filled and lowest empty levels of the same cell with nothing added. They can be tail states, and they and the film's own traps can lie on the miscoordinated atoms that a fast quench leaves. U is the level at which a charge gains an electron less that at which it loses one. It is given only at sites where every carrier is on or beside the defect, so its mean needn't be the difference of the mean levels. A carrier counts as spread if under about half of it lies in a sphere of 15 atoms' volume. So small a cell can't hold a shallow, hydrogen-like state. A state with no unpaired electron is spin-restricted. Each method has its own state of each charge, which is the lowest that it found, except that one with a spread carrier has to be 0.7 eV lower to count, and one with a carrier trapped elsewhere 0.5 eV. Charges that weren't tried can be lower, as the film itself can trap further carriers. A bond is any contact within 0.45 Å of the covalent radii's sum that no third atom bridges at over 80°. Formation energies have the Fermi level at the method's own valence edge, and exchange atoms with F₂ molecules. They leave out what the glass itself gained, where undoing the defect shows a gain. An atom's spin or share is that in its Voronoi cell.", "charges_tried": ["0", "−1"], "site": "1 of 6", "place_angstrom": [8.16, 10.6, 8.74], "the_host_cells_atoms_by_number_of_bonds_in_r2scan": {"N": {"3": 20}, "O": {"2": 50}, "Si": {"4": 40}}, "structure_before_relaxing_made_from_the_r2scan_host": {"lattice_angstrom": [[11.574, -0.04, 0.203], [-0.044, 11.236, -0.075], [0.204, -0.074, 11.599]], "positions_angstrom": {"N1": [2.67, 6.9, 1.96], "N2": [1.54, 3.91, 9.04], "N3": [3.67, 4.65, 10.01], "N4": [10.98, 0.37, 2.3], "N5": [0.62, 5.3, 3.11], "N6": [0.27, 7.25, 7.81], "N7": [1.15, 5.14, 0.28], "N8": [6.5, 8.74, 4.16], "N9": [10.29, 5.96, 1.54], "N10": [2.75, 3.07, 4.61], "N11": [1.92, 1.65, 2.44], "N12": [7.87, 10.14, 11.27], "N13": [1.7, 2.28, 6.72], "N14": [1.36, 7.11, 5.52], "N15": [8.42, 1.54, 7.54], "N16": [3.26, 4.47, 2.18], "N17": [1.49, 9.8, 2.0], "N18": [11.43, 2.34, 4.51], "N19": [8.1, 7.32, 2.9], "N20": [2.43, 0.16, 0.03], "O21": [5.03, 6.6, 9.18], "O22": [5.14, 10.23, 11.0], "O23": [9.09, 9.21, 4.62], "O24": [10.49, 8.68, 2.41], "O25": [7.11, 7.86, 7.9], "O26": [2.79, 9.64, 9.6], "O27": [0.71, 4.52, 5.67], "O28": [4.56, 1.7, 6.12], "O29": [4.95, 10.43, 5.58], "O30": [8.1, 6.98, 5.73], "O31": [11.71, 1.29, 11.48], "O32": [6.52, 8.1, 10.41], "O33": [8.93, 1.25, 0.52], "O34": [4.67, 2.24, 2.72], "O35": [6.33, 2.94, 8.44], "O36": [5.36, 6.6, 2.75], "O37": [9.65, 4.29, 3.81], "O38": [0.66, 7.75, 0.39], "O39": [8.67, 1.97, 4.79], "O40": [6.57, 4.82, 10.17], "O41": [9.39, 6.57, 8.12], "O42": [7.19, 5.27, 7.56], "O43": [3.96, 11.08, 2.03], "O44": [6.07, 8.76, 1.37], "O45": [10.72, 8.95, 6.55], "O46": [6.19, 0.11, 3.42], "O47": [8.95, 7.99, 0.44], "O48": [11.11, 3.14, 2.02], "O49": [4.96, 9.07, 8.33], "O50": [9.83, 3.55, 6.44], "O51": [6.29, 0.99, 0.99], "O52": [2.81, 6.11, 7.8], "O53": [3.79, 3.86, 7.25], "O54": [8.78, 3.76, 8.95], "O55": [-0.03, 10.13, 4.14], "O56": [10.63, 6.48, 5.3], "O57": [3.46, 11.07, 7.55], "O58": [9.87, 8.58, 9.67], "O59": [10.29, 10.28, -0.01], "O60": [2.61, 8.63, 7.2], "O61": [1.62, 1.22, 9.22], "O62": [2.36, 2.65, 11.34], "O63": [7.38, 11.01, 5.55], "O64": [10.97, 2.32, 8.45], "O65": [6.02, 0.39, 7.92], "O66": [7.38, 1.24, 10.1], "O67": [10.99, 6.29, 10.4], "O68": [3.18, 8.76, 0.27], "O69": [9.99, 0.11, 6.04], "O70": [4.81, 6.0, 0.34], "Si71": [4.82, 0.29, 6.83], "Si72": [9.46, 7.47, 1.89], "Si73": [10.55, 7.19, 9.12], "Si74": [10.32, 9.93, 5.36], "Si75": [7.99, 6.66, 7.31], "Si76": [7.72, 0.6, 11.55], "Si77": [11.48, 6.28, 0.26], "Si78": [3.31, 2.71, 6.21], "Si79": [10.71, 4.64, 2.61], "Si80": [1.83, 5.39, 1.9], "Si81": [1.97, 8.3, 1.23], "Si82": [9.33, 9.21, 11.08], "Si83": [0.55, 5.83, 4.74], "Si84": [7.03, 1.47, 8.54], "Si85": [4.16, 6.0, 1.83], "Si86": [5.09, 5.49, 10.39], "Si87": [9.56, 2.81, 7.87], "Si88": [7.22, 4.23, 8.8], "Si89": [0.19, 1.89, 2.67], "Si90": [10.39, 0.54, 0.69], "Si91": [3.44, 9.58, 8.15], "Si92": [3.52, 10.02, 10.98], "Si93": [2.18, 4.1, 10.68], "Si94": [6.43, 7.84, 2.67], "Si95": [6.4, 9.29, 11.47], "Si96": [2.42, 0.09, 1.76], "Si97": [11.45, 9.98, 2.73], "Si98": [1.88, 7.21, 7.16], "Si99": [5.89, 7.92, 8.93], "Si100": [1.03, 2.44, 8.3], "Si101": [5.31, 0.81, 2.28], "Si102": [11.34, 7.48, 6.39], "Si103": [2.99, 4.64, 8.42], "Si104": [8.55, 0.85, 5.99], "Si105": [1.13, 3.0, 5.26], "Si106": [1.7, 1.26, 10.84], "Si107": [8.04, 8.01, 4.49], "Si108": [6.23, 10.35, 4.61], "Si109": [3.19, 2.88, 2.95], "Si110": [9.87, 3.07, 4.88], "F111": [8.16, 10.6, 8.74]}}, "gap_in_hse06_ev": 5.95, "gap_in_r2scan_ev": 4.99, "levels": [{"charges": "0/−1", "above_valence_edge_in_hse06_ev": 1.67, "below_conduction_edge_in_hse06_ev": 4.28, "above_valence_edge_in_r2scan_ev": 1.07, "notes_on_hse06": ["Here the spin changes on the atoms beside the F, and hardly on the F itself."]}], "vertical_levels": [{"from_charge": "0", "to_charge": "−1", "above_valence_edge_in_hse06_ev": 3.69, "below_conduction_edge_in_hse06_ev": 2.26}, {"from_charge": "−1", "to_charge": "0", "above_valence_edge_in_hse06_ev": 0.24, "below_conduction_edge_in_hse06_ev": 5.71}], "states_in_hse06": [{"charge": "0", "unpaired_electrons": 1, "carriers": "on or beside the defect", "lowest_of_the_charges_tried_at_fermi_levels": "below 1.67 eV", "formation_energy_in_hse06_ev": -1.02, "formation_energy_in_r2scan_ev": -1.31, "bonds_of_the_added_F": "Si at 1.59 Å", "atoms_with_most_spin": [{"atom": "N12", "spin": 0.83, "from_the_added_atom_angstrom": 2.4, "bonds": "Si at 1.70, Si at 1.71 Å"}], "unpaired_electrons_tried_in_either_method": [1], "starts": {"HSE06": 1, "r²SCAN": 22}, "largest_force_ev_per_angstrom": 0.036, "relaxed_positions_of_atoms_that_moved_over_0.15_angstrom": {"N6": [0.48, 7.03, 7.67], "N12": [7.57, 10.35, 11.95], "N14": [1.52, 7.07, 5.39], "O21": [5.09, 6.72, 9.35], "O22": [4.99, 10.27, 11.07], "O28": [4.46, 1.59, 5.99], "O32": [6.6, 8.34, 10.49], "O34": [4.62, 2.27, 2.93], "O41": [9.51, 6.65, 8.15], "O44": [5.82, 8.65, 1.46], "O45": [11.0, 9.0, 6.54], "O47": [9.07, 8.05, 0.27], "O51": [6.21, 1.36, 1.11], "O52": [3.03, 5.94, 7.62], "O53": [3.87, 3.63, 7.33], "O56": [10.73, 6.59, 5.24], "O58": [10.71, 8.46, 9.71], "O60": [2.8, 8.47, 7.17], "O67": [11.13, 6.04, 10.33], "Si73": [10.86, 7.0, 9.04], "Si76": [7.6, 0.79, 11.7], "Si82": [9.75, 9.12, 10.82], "Si95": [6.22, 9.36, 11.66], "Si98": [2.08, 7.05, 7.01], "Si99": [5.99, 8.02, 9.04], "Si102": [11.54, 7.51, 6.32], "F111": [8.65, 9.78, 9.88]}}, {"charge": "−1", "unpaired_electrons": 0, "lowest_of_the_charges_tried_at_fermi_levels": "above 1.67 eV", "formation_energy_in_hse06_ev": 0.64, "formation_energy_in_r2scan_ev": -0.24, "correction_included_in_hse06_ev": 0.28, "bonds_of_the_added_F": "Si at 1.65 Å", "unpaired_electrons_tried_in_either_method": [0], "starts": {"HSE06": 1, "r²SCAN": 13}, "largest_force_ev_per_angstrom": 0.046, "relaxed_positions_of_atoms_that_moved_over_0.15_angstrom": {"N6": [0.4, 7.14, 7.76], "N12": [7.83, 10.22, 11.68], "O21": [5.06, 6.71, 9.32], "O32": [6.64, 8.25, 10.43], "O44": [5.92, 8.64, 1.41], "O45": [10.91, 8.99, 6.53], "O47": [8.91, 8.08, 0.31], "O51": [6.24, 1.18, 1.05], "O52": [2.94, 6.0, 7.69], "O53": [3.84, 3.71, 7.3], "O58": [10.36, 8.44, 9.85], "O59": [10.24, 10.4, -0.11], "O60": [2.74, 8.53, 7.22], "O67": [11.12, 6.05, 10.33], "Si72": [9.42, 7.55, 1.74], "Si73": [10.72, 7.09, 9.13], "Si82": [9.3, 9.34, 10.84], "Si98": [1.99, 7.12, 7.1], "F111": [8.71, 9.99, 9.45]}}], "notes_on_the_results": {"warnings": ["HSE06 often shares a hole between two O in silica, as at five of our six sites of Al there, where spin resonance finds it on one."]}}